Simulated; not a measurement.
{"formula": "Al4(P2S6)3", "space_group": "C2", "property": "point defect", "of": {"defect": "interstitial H"}, "method": {"name": "DD-RSH-CAM supercell at one k-point, with the atoms held where r²SCAN+rVV10 left them after a search in PBEsol, and corrected for its size", "program": "VASP 6.6.1, with our DFT code for the band gap and the permittivities, and pydefect 0.10.1 for the correction", "known_error": "Hydrogen's levels were 0.13 eV from measured ones on average in eight semiconductors, though in wide gaps it came out deep where a shallow state is also seen."}, "notes": ["Charges from +1 to −1 were calculated, in a supercell of 56 atoms whose images lie 10.2 Å apart. There, at one mean-value k-point, away from Γ, VASP relaxed 13 defect structures with PBEsol, and then, with r²SCAN+rVV10, the best at each charge that the defect held. A relaxation stops, often at its first step in the second functional, once it is predicted to gain under 4 meV more in the first or 8 meV in the second, and that gain is counted. One that runs out of steps may have up to 50 meV left. The size correction (after Kumagai and Oba) uses a static permittivity of 4.6 to 11.2 by axis.", "Only its likeliest places were calculated, so a lower one may have been missed. Only the nearest neighbours are listed, so longer bonds may be left out.", "The remaining notes are on the crystal's structure and ground state.", "The gap in r²SCAN+rVV10 is typically 20 to 30% too narrow, by our tests."], "structure": {"cell": {"a": 17.579, "b": 10.152, "c": 6.72, "beta": 106.93}, "sites": [["Al", "2a", 0, 0, 0], ["Al", "2a", 0, 0.3489, 0], ["Al", "4c", 0.1741, 0.5222, 0.0011], ["P", "4c", 0.015, 0.6827, 0.1686], ["P", "4c", 0.1462, 0.1757, 0.8327], ["P", "4c", 0.1881, 0.1874, 0.1693], ["S", "4c", 0.08, 0.8466, 0.2535], ["S", "4c", 0.0773, 0.0158, 0.7556], ["S", "4c", 0.0784, 0.1773, 0.2327], ["S", "4c", 0.0853, 0.5127, 0.2326], ["S", "4c", 0.087, 0.6712, 0.7557], ["S", "4c", 0.0859, 0.3555, 0.7675], ["S", "4c", 0.246, 0.3584, 0.2469], ["S", "4c", 0.2467, 0.1782, 0.7478], ["S", "4c", 0.2485, 0.5214, 0.7483]], "relaxed_in": "r²SCAN+rVV10", "starting_structure": "a calculated one from the Materials Project"}, "values": {"host_band_gap_eV": 3.7, "stable_charges": [1, -1], "transition_levels": [{"charges": "+1/-1", "above_valence_band_eV": 2.19, "below_conduction_band_eV": 1.51}]}, "ground_state": {"method": "r²SCAN+rVV10", "program": "our DFT code", "energy_above_hull_meV_per_atom": 0, "magnetic_order": "none"}, "notes_on_the_results": {"notes": ["VASP then ran DD-RSH-CAM on three of the defect's structures and on the perfect cell, with the atoms held. Those are the states that were stable in r²SCAN or might become so, and the hybrid hasn't tested any other charge. The valence-band top is the perfect cell's highest level, moved by r²SCAN's step from its k-point to the true top, and the gap of 3.7 eV is DD-RSH-CAM's by our DFT code. DD-RSH-CAM's share of exact exchange falls from 100% at short range to 18% at long range, which is the inverse of the crystal's electronic permittivity, and is half way between at 0.4 Å.", "As the Fermi level rises through the gap, the defect's charge goes from +1 to −1. (+1/−1) lies 2.19 eV above the valence-band top and 1.51 eV below the conduction-band bottom. It takes more than one electron at once (negative U), and there the charge 0 lies 0.28 eV higher.", "Counting from the valence-band top, the study from r²SCAN+rVV10's energies, in HSE06's gap of 3.2 eV, has (+1/−1) at 1.87 eV. That puts (+1/−1) 1.33 eV below HSE06's conduction-band bottom.", "At a charge of +1, it has 1 S at 1.36 Å. At a charge of −1, it has 1 P at 1.39 Å."]}, "run_times": {"this_property": ["Our DFT code, r²SCAN DFPT permittivity and Born charges with their ground state (28 atoms, 32 k-points, further k-points of its own for the field's response): 67 s on 16 vCPUs (AMD EPYC).", "Our DFT code, RPA@r²SCAN dielectric matrix at one q-point with its ground state (28 atoms, 2 k-points, 2,393 empty bands, 100 eV screening cutoff): 2.8 min on 16 vCPUs (AMD EPYC).", "Our DFT code, DD-RSH-CAM single point (28 atoms, 30 k-points): 3.4 min on 32 vCPUs (AMD EPYC).", "Our DFT code, DD-RSH-CAM's screened stand-in single point with band energies (28 atoms, 30 k-points, bands at 3 k-points): 3.8 min on 32 vCPUs (AMD EPYC).", "Our DFT code, r²SCAN single point (28 atoms, 24 k-points): 21 s on 4 vCPUs (AMD EPYC).", "Our DFT code, r²SCAN single point (28 atoms, 60 k-points): 12 s on 16 vCPUs (AMD EPYC).", "Our DFT code, r²SCAN single point with band energies, 3 runs (28 atoms): from 12 s (24 k-points, bands at 17 k-points) to 31 s (24 k-points, bands at 67 k-points) on 16 vCPUs (AMD EPYC), summing to 55 s.", "Our DFT code, HSE06 single point with band energies (28 atoms, 30 k-points, bands at 3 k-points): 3.5 min on 32 vCPUs (AMD EPYC).", "Our DFT code, r²SCAN DFPT Γ-point phonons, permittivity and Born charges with their ground state (28 atoms, 32 k-points, further k-points of its own for the field's response): 3.2 min on 16 vCPUs (AMD EPYC).", "pydefect, finite-size charge corrections, 15 runs: 2 s each on 4 vCPUs, summing to 30 s.", "Its runs, timed or not, include those on the perfect crystal, and the semilocal search for the defect's structures."]}}